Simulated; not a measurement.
{"formula": "MgBe2Se3", "space_group": "Cc", "property": "large polarons", "method": {"name": "r²SCAN, by Fröhlich's model and Feynman's solution of it, from the band masses, the Born charges and the vibrations at Γ", "program": "dft", "known_error": "In our tests on six simple semiconductors and halides, the electrons' coupling lay within 20% of the value that follows from measurements in five (listed by Devreese, arXiv:cond-mat/0004497) and was half of it in CuCl (whose measured phonon we took from memory), and holes, edges of d or f bands and compounds of Pb, Bi or Po weren't tested."}, "notes": ["Spin–orbit coupling is left out. Where an edge is made of the levels of Se, other than s levels, it can change that carrier's mass severalfold, and the other values change with the mass.", "Masses are in electron masses, at the polar phonons' energy from each band edge, and α is the Fröhlich coupling. The model leaves out short-range forces, which can trap a carrier whatever its α.", "Here k is in the reciprocal vectors of the cell that is given.", "The remaining notes are on the crystal's structure and ground state.", "The gap in r²SCAN is typically 20 to 30% too narrow, by our tests."], "values": {"electron_frohlich_coupling": 0.638, "electron_polaron_binding_meV": 36, "electron_polaron_mass_m_e": 0.43, "hole_frohlich_coupling": 0.982, "hole_polaron_binding_meV": 55, "hole_polaron_mass_m_e": 0.96, "mean_longitudinal_polar_phonon_meV": 55}, "structure": {"cell": {"a": 6.624, "b": 11.589, "c": 6.565, "beta": 108.44}, "sites": [["Mg", "4a", 0, 0.0877, 0], ["Be", "4a", 0.0024, 0.4167, 0.9946], ["Be", "4a", 0.4961, 0.2431, 0.9937], ["Se", "4a", 0.3549, 0.3986, 0.0964], ["Se", "4a", 0.3594, 0.2315, 0.6274], ["Se", "4a", 0.4054, 0.0803, 0.1305]], "relaxed_in": "r²SCAN", "starting_structure": "a calculated one from the Alexandria database"}, "ground_state": {"method": "r²SCAN", "program": "dft", "energy_above_hull_meV_per_atom": 51, "magnetic_order": "none"}, "notes_on_the_results": {"notes": ["ε∞ is 5.15 and ε₀ is 7.73, and 1/ε∞ − 1/ε₀, as a mean over directions, is 0.0646. The longitudinal polar modes that screen most lie between 39 and 66 meV.", "Electrons, at the zone-boundary point k = (0, 1, 0): the conductivity mass is 0.38, and α uses ⟨√m⟩² = 0.39. Summed over the polar modes, α is 0.64, and with a mean phonon of 55 meV the length √(ħ/2mω) is 13.4 Å. The polaron is bound by 35.5 meV, and its mass is 0.43.", "Holes, at Γ: the conductivity mass is 0.75, and α uses ⟨√m⟩² = 0.92. Summed over the polar modes, α is 0.98, and with a mean phonon of 55 meV the length √(ħ/2mω) is 8.6 Å. The polaron is bound by 55.1 meV, and its mass is 0.96. With the band's anisotropy, the coupling adds to the polaron's mass, to first order, as α = 1.41 would in a round band. By direction and band, the masses run from about 0.22 to 3.3 or more, so one mass stands for them only roughly.", "Each band within 0.12 eV of an edge is calculated out to 0.4 Å⁻¹ from it, and interpolated smoothly between the calculated directions. The conductivity mass is from the carriers' mean squared speed in those bands, by Boltzmann's weights. Their kT is set to two fifths of the phonons' energy, so that a parabolic band's current would be carried at that energy.", "For the coupling and the range of masses, a band is taken as a parabola in each direction, which understates α and the polaron's mass where it flattens further out. Where it doesn't reach the phonons' energy, the parabola is fitted where it comes nearest to that, and is rough. In the coupling, a split-off band counts by its Boltzmann factor at 300 K, or is left out if it's over 0.04 eV away and flat in some direction. A polaron's mass is the conductivity mass times the factor that Feynman's whole solution gives for the ellipsoid that best fits its band."]}, "run_times": {"this_property": ["r²SCAN DFPT Γ-point phonons, permittivity and Born charges with their ground state (12 atoms, 36 k-points, further k-points of its own for the field's response): 35 s on 16 vCPUs (AMD EPYC).", "r²SCAN single point with band energies, 2 runs (12 atoms, 36 k-points, bands at 105 k-points): 11 to 15 s each on 16 vCPUs (AMD EPYC).", "r²SCAN single point with band energies (12 atoms, 36 k-points, bands at 169 k-points): 74 s on 4 vCPUs (Intel Xeon).", "Together these used 21 vCPU-minutes."]}}